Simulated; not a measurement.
{"formula": "Tb2Co3Ge5", "space_group": "Ibam", "property": "electric field gradients and quadrupole couplings", "method": {"name": "r²SCAN", "program": "our DFT code", "known_error": "In our tests on 74 crystals, none a known magnet or with a U, 83 quadrupole couplings lay typically 10% from the measured ones, but small ones can be far off, and in four salts with nearly degenerate d orbitals Fe's Mössbauer splittings were mostly 1.6 to 3 times too large."}, "notes": ["The gradients are for atoms at rest. Vzz is the tensor's principal value of largest size. A coupling is the size of eQVzz/h, for the isotope's tabulated quadrupole moment Q (Stone, IAEA, INDC(NDS)-0833, 2021). A site's number counts its element's sites in the structure's order.", "The gradients are those of the magnetic state, whose order, uneven filling of the orbitals or slight distortion can give a site a gradient or an asymmetry that the structure's symmetry forbids. Where it makes a site's atoms differ, the largest is given. An NQR line leaves out the hyperfine field of that order, which would split it.", "In our tests on five metals of lanthanides with 4f in the core, each relaxed in both codes, our DFT code's and VASP's gradients at atoms other than the lanthanide and Pt differed by up to a quarter, and small ones and their asymmetries by more.", "Any hyperfine field from the 4f moments of Tb is left out.", "The remaining notes are on the crystal's structure and ground state.", "Tb is calculated as trivalent, with its 4f electrons held in the core, so their moment and levels are left out. Its PAW file is pslibrary's, regenerated with an added f projector that was set by agreement with VASP.", "r²SCAN can give a metal moments that are too large, or that the real one lacks, and can choose the wrong order."], "caution": "Some of these results are doubtful; see the notes after them.", "values": {"sites": {"Tb": {"Vzz_1e21_V_per_m2": null}, "Co1": {"Vzz_1e21_V_per_m2": 4.05, "asymmetry": 0.69, "Vzz_axis": "along b (towards a neighbouring Ge)", "isotope": "59Co", "quadrupole_coupling_size_MHz": 41.1, "highest_NQR_line_MHz": 8.36}, "Co2": {"Vzz_1e21_V_per_m2": -2.35, "asymmetry": 0.38, "Vzz_axis": "along a (towards a neighbouring Ge)", "isotope": "59Co", "quadrupole_coupling_size_MHz": 23.9, "highest_NQR_line_MHz": 5.04}, "Ge1": {"Vzz_1e21_V_per_m2": 6.07, "asymmetry": 0.47, "isotope": "73Ge", "quadrupole_coupling_size_MHz": 28.8, "highest_NQR_line_MHz": 4.71}, "Ge2": {"Vzz_1e21_V_per_m2": 9.11, "asymmetry": 0.88, "isotope": "73Ge", "quadrupole_coupling_size_MHz": 43.2, "highest_NQR_line_MHz": 6.72}, "Ge3": {"Vzz_1e21_V_per_m2": -12.4, "asymmetry": 0.3, "isotope": "73Ge", "quadrupole_coupling_size_MHz": 58.9, "highest_NQR_line_MHz": 9.75}}}, "structure": {"cell": {"a": 9.606, "b": 11.617, "c": 5.775}, "sites": [["Tb", "8j", 0.2346, 0.3641, 0], ["Co", "4a", 0, 0, 0.25], ["Co", "8j", 0.1058, 0.6391, 0], ["Ge", "4b", 0.5, 0, 0.25], ["Ge", "8g", 0, 0.2284, 0.25], ["Ge", "8j", 0.1629, 0.095, 0]], "relaxed_in": "r²SCAN", "starting_structure": "a calculated one from the Materials Project"}, "ground_state": {"method": "r²SCAN", "program": "our DFT code", "energy_above_hull_meV_per_atom": 0, "magnetic_order_without_4f_moments": "ferromagnetic"}, "notes_on_the_results": {"notes": ["In 10²¹ V/m², Vzz comes out as −0.94 (asymmetry 0.71) at Tb. That isn't given as a value, since the 4f electrons are frozen as a round shell, which leaves out their own gradient.", "By Löwdin's projections, Co1's d orbitals hold 7.95 electrons, and dxy + dx²−y² − (dxz + dyz)/2 − dz² is +0.09, with z along the axis of Vzz; Co2's d orbitals hold 8.04 electrons, and dxy + dx²−y² − (dxz + dyz)/2 − dz² is −0.09, with z along the axis of Vzz. These counts move charge from anions to cations, so they compare only between sites with like neighbours, and to about 0.03 electron. A positive imbalance makes Vzz more positive, but uneven p orbitals, which aren't counted, often outweigh it.", "At Ge1, Ge2 and Ge3, a coarser mesh of k-points may change the gradient by up to a quarter, or by 0.04 × 10²¹ V/m² where it is small.", "Where the asymmetry is near 1, Vzz's sign and axis say little.", "The remaining notes are on the crystal's structure and ground state.", "The crystal's relaxation began in space group C2/c with 20 atoms in the primitive cell, and ended within 0.03 Å of the higher symmetry of space group Ibam."]}, "run_times": {"this_property": ["Our DFT code, r²SCAN single point with electric field gradients, 2 runs (20 atoms, spin-polarised): 3.4 min (288 k-points) and 7.1 min (576 k-points) on 16 vCPUs (Intel Xeon).", "Our DFT code, r²SCAN single point (20 atoms, 324 k-points, spin-polarised): 5.0 min on 16 vCPUs (Intel Xeon).", "Together these used 4.2 vCPU-hours."]}}